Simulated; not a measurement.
{"formula": "Sc4RuRh2Sn", "space_group": "R-3m", "property": "Bader charges", "method": {"name": "r²SCAN, with Bader's analysis of the density", "program": "our DFT code", "known_error": "In our tests on over 100 crystals, our DFT code's and VASP's mean charges of an element differed by 0.01 e in the median, and by about 0.3 e at most, in perchlorates, where our DFT code's match a calculation with all the electrons."}, "notes": ["A Bader charge is not an oxidation state: in a salt it's usually smaller, and in an alloy it also counts how the atoms share the space.", "Our own script averages the atoms' charges, and gives any maximum of the density on a bond between two like atoms of a non-metal or metalloid to those atoms.", "Electrons between the atoms, as in an electride, count as an atom's unless the density has a maximum there.", "The values leave out spin–orbit coupling."], "values": {"mean_charges_e": {"Sc": 1.52, "Ru": -1.62, "Rh": -1.66, "Sn": -1.14}, "mean_basin_volumes_Å3": {"Sc": 10.6, "Ru": 23.8, "Rh": 24.8, "Sn": 27.5}}, "structure": {"cell": {"a": 4.63, "c": 23.173}, "sites": [["Sc", "6c", 0, 0, 0.1155], ["Sc", "6c", 0, 0, 0.3693], ["Ru", "3a", 0, 0, 0], ["Rh", "6c", 0, 0, 0.2518], ["Sn", "3b", 0, 0, 0.5]], "relaxed_in": "r²SCAN", "starting_structure": "a calculated one from the Alexandria database"}, "ground_state": {"method": "r²SCAN", "program": "our DFT code", "energy_above_hull_meV_per_atom": 78, "magnetic_order": "none"}, "run_times": {"this_property": ["Our DFT code, r²SCAN single point with Bader charges (8 atoms, 784 k-points): 22 s on 4 vCPUs (AMD EPYC)."]}}